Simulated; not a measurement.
{"formula": "Ag3ZnGa2", "space_group": "Pmmn", "property": "Bader charges", "method": {"name": "r²SCAN, with Bader's analysis of the density", "program": "our DFT code", "known_error": "In our tests on over 100 crystals, our DFT code's and VASP's mean charges of an element differed by 0.01 e in the median, and by about 0.3 e at most, in perchlorates, where our DFT code's match a calculation with all the electrons."}, "notes": ["A Bader charge is not an oxidation state: in a salt it's usually smaller, and in an alloy it also counts how the atoms share the space.", "Our own script averages the atoms' charges, and gives any maximum of the density on a bond between two like atoms of a non-metal or metalloid to those atoms.", "Electrons between the atoms, as in an electride, count as an atom's unless the density has a maximum there."], "structure": {"origin_choice": 2, "cell": {"a": 4.773, "b": 8.717, "c": 4.763}, "sites": [["Ag", "2a", 0.25, 0.25, 0.1027], ["Ag", "4e", 0.25, 0.5855, 0.0958], ["Zn", "2b", 0.25, 0.75, 0.5943], ["Ga", "4e", 0.25, 0.0825, 0.5933]], "relaxed_in": "r²SCAN", "starting_structure": "a calculated one from the Alexandria database"}, "values": {"mean_charges_e": {"Ag": -0.17, "Zn": 0.23, "Ga": 0.14}, "mean_basin_volumes_Å3": {"Ag": 17.7, "Zn": 14.1, "Ga": 16.0}}, "ground_state": {"method": "r²SCAN", "program": "our DFT code", "energy_above_hull_meV_per_atom": 39, "magnetic_order": "none"}, "run_times": {"this_property": ["Our DFT code, r²SCAN single point with Bader charges (12 atoms, 448 k-points): 45 s on 4 vCPUs (AMD EPYC)."]}}